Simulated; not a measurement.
{"formula": "PtAuAl4", "space_group": "P4/mmm", "property": "electron–phonon coupling and superconductivity", "method": {"name": "Harmonic phonons and their coupling to the electrons by linear response in r²SCAN, without spin–orbit coupling, and then the isotropic Eliashberg equations, with an assumed μ* of 0.13, the conventional value (arXiv:cond-mat/9604124), which we take at the phonons' root mean square energy", "program": "dft", "known_error": "In our tests on 39 superconductors it gave 0.3 to 5.5 times the measured transition temperature, and typically 1.3 times, on 20 its λ was typically 1.5 times the value inferred from experiment, and a few metals that hardly superconduct, or don't, got transitions of up to 12 K."}, "notes": ["The mesh of phonons stands for a supercell 12 Å wide. The electrons' smearing of 0.4 eV, with which the phonons were calculated, can hide a weak charge-density wave. For the sums over the Fermi surface, the phonons and their coupling were interpolated onto a much denser mesh.", "With an eighth of the points on the mesh for the Fermi surface, λ comes out within 1%, and the transition within 0.1 K. The full mesh's density of states is within 3% of the converged one. The phonons' own mesh wasn't refined. At q = (0.5, 0, 0), q = (0.5, 0, 0.5), q = (0.5, 0.5, 0) and q = (0.5, 0.5, 0.5) in the reciprocal axes of the cell that is given, where a distortion would double the primitive cell, the phonons are merely interpolated, so an instability there could be missed.", "Spin–orbit coupling is left out, which may matter with Pt and Au.", "A transition temperature of zero means that none was found down to 0.1 K.", "Our own script gets the gap at 0 K, which is Δ and not 2Δ, from the isotropic transition by Mitrović's fit, the coherence length from that gap, and the penetration depth from λ and the plasma energy, as means over directions for a crystal without defects."], "caution": "Some of these results are doubtful; see the notes after them.", "values": {"electron_phonon_coupling_lambda": 0.39, "lambda_by_the_element_that_moves": {"Pt": 0.08, "Au": 0.09, "Al": 0.22}, "three_lowest_branches_share_of_lambda_percent": 34, "most_strongly_coupled_share_of_the_zone_that_gives_half_of_lambda_percent": 41, "superconducting_temperature_K": 0.24, "superconducting_temperature_at_other_mu_star_K": {"0.10": 0.61, "0.16": 0}, "superconducting_temperature_anisotropic_K": 0.24, "superconducting_temperature_by_mcmillans_formula_K": 0.32, "superconducting_temperature_by_allen_and_dynes_formula_K": 0.32, "superconducting_gap_meV": 0.036, "london_penetration_depth_nm": 30, "coherence_length_nm": 4500, "sommerfeld_coefficient_with_phonon_enhancement_mJ_per_K2_per_mol_of_formula_units": 6.7, "states_of_both_spins_at_fermi_level_per_eV_per_atom": 0.34, "plasma_energy_eV": 7.7, "root_mean_square_fermi_speed_1e6_m_per_s": 1.09, "coupling_weighted_logarithmic_mean_phonon_energy_meV": 18, "coupling_weighted_root_mean_square_phonon_energy_meV": 26, "lambda_times_mean_square_phonon_energy_meV2": 260, "phonon_energy_below_which_half_of_lambda_lies_meV": 27, "highest_phonon_energy_meV": 44}, "structure": {"cell": {"a": 4.2, "c": 6.004}, "sites": [["Pt", "1a", 0, 0, 0], ["Au", "1d", 0.5, 0.5, 0.5], ["Al", "4i", 0, 0.5, 0.2407]], "relaxed_in": "r²SCAN", "starting_structure": "a calculated one from the Alexandria database"}, "ground_state": {"method": "r²SCAN", "program": "dft", "energy_above_hull_meV_per_atom": 0, "magnetic_order": "none"}, "notes_on_the_results": {"notes": ["The anisotropic transition temperature is from equations that let the gap vary over the Fermi surface, and follow the density of states away from the Fermi level. At a quarter of that temperature, the middle 90% of the states at the Fermi level have gaps of 0.034 to 0.042 meV, a spread of 23% of their mean. With a transition under 1 K, that spread is unsure, and isn't among the values."]}, "run_times": {"this_property": ["r²SCAN single point, 2 runs (6 atoms): 4 s (96 k-points) and 9 s (810 k-points) on 4 vCPUs (Intel Xeon).", "r²SCAN relaxation (6 atoms, 384 k-points, 6 steps): 10 s on 4 vCPUs (Intel Xeon).", "r²SCAN relaxation (6 atoms, 810 k-points, 5 steps): 7 s on 16 vCPUs (Intel Xeon).", "r²SCAN DFPT electron–phonon coupling with its ground state, Boltzmann resistivity and Eliashberg equations (6 atoms, 486 k-points, 18-point q-mesh, 9,216-point fine k- and q-mesh): 6.9 min on 60 vCPUs (Intel Xeon).", "Together these used 7.0 vCPU-hours."]}}